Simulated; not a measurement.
{"formula": "K2Hf(AsO4)2", "space_group": "P-3", "property": "effective masses", "method": {"name": "r²SCAN without spin–orbit coupling or phonons, as the bare bands' conductivity masses, averaged over each edge's carriers at 300 K", "program": "The DFT code and BoltzTraP2 26.3.1", "known_error": "We have no test on bands as narrow as its holes', whose masses depend strongly on the functional, and whose real carriers often hop as small polarons, while in our tests the electrons' masses of 12 semiconductors were 8% off HSE06's."}, "notes": ["A carrier's mass is the harmonic mean over directions.", "The distance to the next band is the least at one k-point, among the states within 0.1 eV of the edge.", "Coordinates of k are in the reciprocal axes of the conventional cell.", "The remaining notes are on the crystal's structure and ground state.", "The gap in r²SCAN is typically 20 to 30% too narrow, by our tests."], "caution": "Some of these results are doubtful; see the notes after them.", "values": {"electron_mass_mₑ": 0.53, "electron_masses_by_direction_mₑ": {"in the ab plane": 0.51, "along c": 0.58}, "electron_density_of_states_mass_mₑ": 0.52, "effective_density_of_conduction_states_at_300_K_per_cm3": 9.5e+18, "conduction_bottom_at": "Γ", "distance_to_the_next_conduction_band_eV": 1.24, "hole_mass_mₑ": 11, "hole_masses_by_direction_mₑ": {"in the ab plane": 14, "along c": 7.2}, "hole_density_of_states_mass_mₑ": 17, "effective_density_of_valence_states_at_300_K_per_cm3": 1.8e+21, "valence_top_at": "near k = (0.33, 0.33, 0.11)", "distance_to_the_next_valence_band_eV": 0.0}, "structure": {"cell": {"a": 5.257, "c": 9.311}, "sites": [["K", "2d", "1/3", "2/3", 0.3524], ["Hf", "1a", 0, 0, 0], ["As", "2d", "1/3", "2/3", 0.8096], ["O", "2d", "1/3", "2/3", 0.6314], ["O", "6g", 0.0535, 0.343, 0.8696]], "relaxed_in": "r²SCAN", "starting_structure": "a calculated one, made by putting other elements into a structure from the Materials Project or the Crystallography Open Database and relaxing it with the learned potential PET-OMat"}, "ground_state": {"method": "r²SCAN", "program": "dft", "energy_above_hull_meV_per_atom": 0, "magnetic_order": "none"}, "notes_on_the_results": {"notes": ["A check of the slopes at some points suggests that the interpolation makes the holes about 8% too heavy."]}, "run_times": {"this_property": ["r²SCAN single point with band energies, 2 runs (13 atoms, 48 k-points): 11 s (bands at 1 k-point) and 23 s (bands at 52 k-points) on 4 vCPUs (Intel Xeon).", "r²SCAN single point with band energies, 4 runs (13 atoms, 48 k-points): from 4 s (bands at 81 k-points) to 11 s (bands at 320 k-points) on 16 vCPUs, summing to 36 s.", "BoltzTraP2, band interpolation and Boltzmann transport (13 atoms, 7 bands, 386 irreducible k-points): 9 s on 4 vCPUs (AMD EPYC).", "Together these used 12 vCPU-minutes."]}}